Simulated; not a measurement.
{"formula": "C14H26CdN2O12", "space_group": "P-1", "property": "effective masses", "method": {"name": "r²SCAN+rVV10 without spin–orbit coupling or phonons, as the bare bands' conductivity masses, averaged over each edge's carriers at 300 K", "program": "The DFT code and BoltzTraP2 26.3.1"}, "notes": ["A carrier's mass is the harmonic mean over directions.", "The distance to the next band is the least at one k-point, among the states within 0.1 eV of the edge.", "A density-of-states mass gives the effective density of states at 300 K, and can lie under the conductivity mass where a band isn't parabolic.", "Values are capped at 50 mₑ. A heavier mass is only rough, and the interpolation's noise can make it far too light.", "Coordinates of k are in the reciprocal axes of the conventional cell.", "The remaining notes are on the crystal's structure and ground state.", "The gap in r²SCAN+rVV10 is typically 20 to 30% too narrow, by our tests."], "caution": "Some of these results are doubtful; see the notes after them.", "values": {"electron_mass_mₑ": 5.7, "electron_masses_by_direction_mₑ": {"at 2° from a": 2.2, "at 14° from [01−1]": 14, "at 20° from [011]": "over 50"}, "electron_density_of_states_mass_mₑ": 7.5, "effective_density_of_conduction_states_at_300_K_per_cm3": 5.2e+20, "conduction_bottom_at": "zone-boundary point k = (0.5, 0, 0)", "distance_to_the_next_conduction_band_eV": 0.64, "hole_mass_mₑ": 19, "hole_masses_by_direction_mₑ": {"at 2° from [1−1−1]": 8.9, "at 27° from [11−1]": 26, "at 30° from [101]": "over 50"}, "hole_density_of_states_mass_mₑ": 15, "effective_density_of_valence_states_at_300_K_per_cm3": 1.4e+21, "valence_top_at": "zone-boundary point k = (0.5, 0, −0.5)", "distance_to_the_next_valence_band_eV": 0.0}, "structure": {"cell": {"a": 6.856, "b": 7.74, "c": 9.915, "alpha": 80.62, "beta": 88.59, "gamma": 70.16}, "sites": [["N", "2i", 0.0588, 0.7924, 0.2007], ["H", "2i", 0.0583, -0.0117, 0.6923], ["H", "2i", 0.1048, 0.1795, 0.4808], ["H", "2i", 0.126, 0.3444, 0.3107], ["H", "2i", 0.1621, 0.5574, 0.1089], ["H", "2i", 0.2603, 0.1033, 0.1694], ["H", "2i", 0.2459, 0.2107, 0.0185], ["H", "2i", 0.3312, 0.7671, 0.8591], ["H", "2i", 0.423, 0.8032, 0.9948], ["H", "2i", 0.3684, 0.3949, 0.8303], ["H", "2i", 0.4062, 0.9072, 0.4015], ["H", "2i", 0.4345, 0.1831, 0.8107], ["H", "2i", 0.4125, 0.3765, 0.602], ["H", "2i", 0.5109, 0.0476, 0.3361], ["Cd", "1a", 0, 0, 0], ["C", "2i", 0.011, 0.5611, 0.4371], ["C", "2i", 0.0151, 0.1378, 0.6863], ["C", "2i", 0.0416, 0.2469, 0.5674], ["C", "2i", 0.0852, 0.4902, 0.3177], ["C", "2i", 0.1068, 0.6094, 0.2031], ["C", "2i", 0.3923, 0.6554, 0.637], ["C", "2i", 0.4499, 0.4988, 0.5582], ["O", "2i", 0.1625, 0.1786, 0.0942], ["O", "2i", 0.3201, 0.8616, 0.9187], ["O", "2i", 0.3451, 0.6171, 0.76], ["O", "2i", 0.3956, 0.8125, 0.5808], ["O", "2i", 0.3886, 0.2671, 0.8782], ["O", "2i", 0.4326, 0.9704, 0.3123]], "relaxed_in": "r²SCAN+rVV10", "starting_structure": "a measured one from the Crystallography Open Database"}, "ground_state": {"method": "r²SCAN+rVV10", "program": "dft", "energy_above_hull_meV_per_atom": 116, "magnetic_order": "none"}, "notes_on_the_results": {"notes": ["Electrons, whose edge lies at the zone-boundary point k = (0.5, 0, 0): 2.21 mₑ at 2° from a, 14.4 at 14° from [01−1] and 330 at 20° from [011], with a harmonic mean of 5.71. Their density-of-states mass, with all bands and valleys, is 7.50 mₑ. At the edge's own wavevector, the next band lies 0.96 eV higher. Among the states within 0.1 eV of the edge, that vertical distance falls to about 0.64 eV.", "Holes, whose edge lies at the zone-boundary point k = (0.5, 0, −0.5): 8.88 mₑ at 2° from [1−1−1], 26.4 at 27° from [11−1] and 130 at 30° from [101], with a harmonic mean of 18.9. Their density-of-states mass, with all bands and valleys, is 14.5 mₑ. At the edge's own wavevector, the next band lies 0.07 eV lower. Among the states within 0.1 eV of the edge, that vertical distance falls to zero.", "HSE06 puts the valence top at zone-boundary point k = (0.5, 0, 0), so the holes' masses may differ from these.", "The remaining notes are on the crystal's structure and ground state.", "Its volume ends 8% smaller than in the measured structure from which it began. The calculation leaves out thermal and zero-point expansion."], "on_the_method": {"known_error": "We have no test on bands as narrow as its electrons' and holes', whose masses depend strongly on the functional, and whose real carriers often hop as small polarons."}}, "run_times": {"this_property": ["r²SCAN+rVV10 single point with band energies, 5 runs (55 atoms, 24 k-points): from 16 s (bands at 61 k-points) to 41 s (bands at 294 k-points) on 16 vCPUs (AMD EPYC), summing to 2.5 min.", "BoltzTraP2, band interpolation and Boltzmann transport (55 atoms, 7 bands, 368 irreducible k-points): 8 s on 4 vCPUs (AMD EPYC).", "Together these used 41 vCPU-minutes."]}}